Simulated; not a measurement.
{"formula": "Tl2SrUBr8", "space_group": "P-1", "property": "relaxed structure and formation energy", "method": {"name": "r²SCAN+U (U = 1 eV on uranium)", "program": "dft", "known_error": "On oxides and halides of Ce and uranium in our tests, it missed measured formation enthalpies by 0.04 eV per atom on average."}, "notes": ["A learned potential took the relaxation's first steps, and DFT finished it. No distortion of lower symmetry was looked for, except any that an order of spins or orbitals brings, so the crystal may be unstable against one.", "The values with spin–orbit coupling rest on a further run, with no atom moved and the spins started along c. All the others leave it out.", "The hull is built from a list of measured and predicted phases of these elements, in the same method. Most of those were relaxed by a learned potential and then loosely by DFT, which in a few left the potential's cell as it was.", "The energies of the metals with a U, and of O₂, F₂ and Cl₂, each have a shift that is fitted to measured formation enthalpies.", "A label such as Br1 counts that element's sites, in the structure's order.", "Our list of phases has no other structure of this formula, so none was compared.", "The moments on uranium are the spins alone, without the orbital moment, which opposes the spin and is usually as large or larger. The real moments on uranium, and their order, may be quite different, or they may vanish.", "Uranium has no stable isotope, so this crystal is radioactive.", "The formation energy isn't corrected for spin–orbit coupling.", "In our tests on UO₂, CeO₂ and CeF₃, the gap in r²SCAN+U was about 1 to 3 eV too narrow (against the measured gaps in Chen and Kaltsoyannis, J. Phys. Chem. C 126, 11426, 2022; Lukens et al., Chemical Science, 2023; and Itoh et al., Journal of Luminescence, 2009).", "With spin–orbit coupling a gap in r²SCAN+U is usually too narrow, so it needn't be nearer the real one than the gap without.", "r²SCAN+U can choose the wrong magnetic order, or give one to a crystal that really has none."], "caution": "Some of these results are doubtful; see the notes after them.", "values": {"formation_energy_eV_per_atom": -1.592, "energy_above_hull_meV_per_atom": 49, "band_gap_eV": 1.73, "gap_is_direct": false, "least_direct_gap_eV": 1.75, "density_g_per_cm3": 4.84, "volume_Å3_per_atom": 39.31, "magnetic_order": "ferromagnetic", "kind_of_order_is_decided_in_this_method": false, "net_moment_μB_per_formula_unit": 2.0, "band_gap_with_spin_orbit_eV": 1.53, "dimensions_of_bonding": 3, "is_polar": false, "nearest_neighbours_Å": {"U–Br": 2.74, "Sr–Br": 2.97, "Tl–Br": 3.11}, "neighbours": {"Tl": "7 Br (2 at 3.11 to 3.12 and 5 at 3.50 to 3.77 Å, the nearest two 81° apart) [1 more Br at 4.31 Å]", "Sr": "6 Br (2 at 2.97, 2 at 3.12 and 2 at 3.13 Å) [SrBr₆ octahedron, angles 77 to 103°]", "U": "6 Br (2 at 2.74 and 4 at 2.83 Å) [UBr₆ octahedron]", "Br1": "1 U at 2.74 Å and 2 Tl at 3.54 and 3.57 Å", "Br2": "1 Sr at 2.97 Å and 2 Tl at 3.11 and 3.12 Å", "Br3": "1 U at 2.83 Å, 1 Sr at 3.12 Å and 2 Tl at 3.66 and 3.77 Å", "Br4": "1 U at 2.83 Å, 1 Sr at 3.13 Å and 1 Tl at 3.50 Å"}, "lowest_mixture_of_other_formulas": [{"formula": "Tl2UBr6", "space_group": "P2_1/c", "share_of_atoms": 0.75, "formation_energy_eV_per_atom": -1.382, "structure_is_from": "Alexandria"}, {"formula": "SrBr2", "space_group": "Pnma", "share_of_atoms": 0.25, "formation_energy_eV_per_atom": -2.42, "structure_is_from": "the Materials Project"}], "energy_above_that_mixture_meV_per_atom": 49}, "structure": {"cell": {"a": 7.364, "b": 7.899, "c": 8.983, "alpha": 74.69, "beta": 73.26, "gamma": 74.25}, "sites": [["Tl", "2i", 0.4396, 0.3789, 0.2754], ["Sr", "1a", 0, 0, 0], ["U", "1b", 0, 0, 0.5], ["Br", "2i", 0.1656, 0.6415, 0.5611], ["Br", "2i", 0.2152, 0.6213, 0.0221], ["Br", "2i", 0.2503, 0.0697, 0.6539], ["Br", "2i", 0.2613, 0.0503, 0.1989]], "relaxed_in": "r²SCAN+U (U = 1 eV on uranium)", "before_relaxation": {"source": "a calculated one from the Alexandria database", "space_group": "P2/m", "cell": {"a": 7.243, "b": 9.146, "c": 7.59, "beta": 92.17}, "sites": [["Tl", "2i", 0, 0.2445, 0], ["Sr", "1g", 0.5, 0, 0.5], ["U", "1h", 0.5, 0.5, 0.5], ["Br", "2m", 0.2516, 0, 0.1728], ["Br", "2n", 0.3019, 0.5, 0.1862], ["Br", "4o", 0.275, 0.273, 0.6284]]}}, "notes_on_the_results": {"notes": ["The crystal's relaxation moved far from the starting structure.", "The crystal's relaxation began in space group P2/m with 12 atoms in the primitive cell, and didn't keep that symmetry.", "Through its 7 Br, Tl shares edges with 3 Tl, 1 Sr and 2 U, and corners with 3 Sr and 1 U. Through its 6 Br, Sr shares edges with 2 Tl and 2 U, and corners with 6 Tl. Through its 6 Br, U shares edges with 4 Tl and 2 Sr, and corners with 2 Tl.", "The formation energy is relative to hcp Tl, fcc Sr (ferromagnetic in r²SCAN, unlike the real metal; the moments lower that metal by about 8 meV per Sr atom), uranium's fitted energy and solid Br₂.", "The magnetic order is undecided, since the lowest states are too close to rank with confidence. The spins lie 7.4 Å or more apart and hardly couple, so they would be paramagnetic at all but the lowest temperatures.", "Occupations of the f shells' natural orbitals, out of 1 for each spin, with U = 1 eV on uranium: U, majority 1.00 × 2, 0.19, 0.14, 0.08, 0.04, 0.03 and minority 0.10, 0.09, 0.08, 0.03 × 2, 0.02, 0.00. These 5f orbitals are found without spin–orbit coupling, which would mix them, so the real states are combinations of them.", "The electrons with a U may settle in several states, and this is the lowest that a search found in this cell. The orbitals with a U have less symmetry than the starting structure, and the atoms were free to follow. An order of f orbitals can distort a crystal far more here than it really does.", "The band gap is indirect, from a point near k = (0.31, 0.2, −0.33) to the zone-boundary point k = (0, 0.5, 0.5). Both edges of the gap belong to the majority spin. The least direct gap within one spin lies at the zone-boundary point k = (0.5, 0.5, 0). Here k is in the reciprocal axes of the conventional cell."]}, "run_times": {"relaxation_and_ground_state": ["The learned potential PET-OMat, first guess at the structure, which DFT may not use (12 atoms): 10 s on 4 vCPUs (AMD EPYC).", "r²SCAN+U single point, 16 runs (12 atoms): from 33 s (12 k-points, spin-polarised, light settings) to 18 min (24 k-points, spin-polarised) on 4 vCPUs (Intel Xeon), summing to 44 min.", "r²SCAN+U single point, 11 runs (spin-polarised, light settings): from 11 s (24 atoms, 9 k-points) to 5.1 min (24 atoms, 20 k-points) on 16 vCPUs (Intel Xeon), summing to 15 min.", "r²SCAN+U search for the lowest filling of the orbitals, 3 runs (12 atoms, 8 k-points, spin-polarised, light settings): 48 s to 8.6 min each on 4 vCPUs (Intel Xeon), summing to 16 min.", "r²SCAN+U relaxation, unconverged (12 atoms, 24 k-points, spin-polarised, 30 steps): 17 min on 16 vCPUs (Intel Xeon).", "r²SCAN+U relaxation, 4 runs (spin-polarised): from 73 s (12 atoms, 24 k-points, 2 steps) to 4.7 min (12 atoms, 3×3×3 k-mesh, 7 steps) on 16 vCPUs (Intel Xeon), summing to 13 min.", "r²SCAN+U relaxation, with its SCF unconverged (12 atoms, 24 k-points, spin-polarised, 18 steps): 12 min on 16 vCPUs (Intel Xeon).", "r²SCAN+U relaxation, stopped by an error (12 atoms, 24 k-points, spin-polarised, 30 steps): 28 min on 16 vCPUs (Intel Xeon).", "r²SCAN+U single point with band energies, 4 runs (12 atoms, spin-polarised): from 36 s (18 k-points, bands at 17 k-points) to 2.0 min (80 k-points, bands at 94 k-points) on 16 vCPUs (Intel Xeon), summing to 4.9 min.", "r²SCAN+U+SOC single point with band energies, 2 runs (12 atoms, 18 k-points): 2.7 min (bands at 17 k-points) and 15 min (with a search for the band edges over many further k-points) on 16 vCPUs (Intel Xeon).", "Together these used 33 vCPU-hours."]}}